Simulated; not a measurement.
{"property": "core-level binding energies and their shifts (XPS)", "surface": "Ge(100)-(2×1), with one OH and one H on each dimer, and every OH on the same side of the row", "species": "What this step leaves on the surface.", "step": "First ligand exchange, on Ge(100)-(2×1), with one OH and one H on each dimer, and every OH on the same side of the row: WF₆ binds at O–H and loses F as HF", "equation": "O–H* + WF₆ → O–WF₅* + HF", "notation": "A star marks what is bound to the surface.", "molecules": ["WF₆, tungsten hexafluoride", "HF, hydrogen fluoride"], "structure_from": "r²SCAN+rVV10 in our DFT code relaxed it, after a search with a learned potential. In that functional the step's energy is -0.63 eV, where a negative one is downhill. That doesn't show that the step occurs, and the product may have lower forms.", "series": ["Core levels after a step on several surfaces: WF₆ binds at X–H and loses F as HF, changing the surface"], "slab": "The slab was cut from the bulk crystal, with 7 atomic layers and an H-capped back. The lowest 2 layers and their H are held. The best arrangements from annealing with the learned potential PET-MAD-S were at most 0.01 eV lower in DFT. Here its cell has 56 Ge, 4 O, 23 H, W and 5 F in all, on 1.28 nm², which makes 0.78 of the added species per nm².", "definition": "A binding energy is the energy that takes one electron out of that atom's core shell, with the other electrons relaxed and the nuclei held, as in the main line of an X-ray photoelectron spectrum (XPS). It counts from the clean face's vacuum level, with the substrate's own lines held where they are on the clean face, as spectra are aligned in practice. A measured spectrum counts from the sample's Fermi level, and so lies several eV lower, so it's the distances between the lines here, the substrate's included, that compare with one. A shift is this line less the other, so that a positive one is a higher binding energy. Its initial-state part is the change in the depth of the shell's Kohn–Sham level without a hole, and its final-state part is the rest, which is negative where the hole is better screened. Satellites, multiplets and vibrations are left out.", "method": "Plane-wave PAW DFT in VASP 6.6.1, in r²SCAN, HSE06 and PBEsol, all on that one structure, with a cutoff of 450 eV, real-space projectors, Gaussian smearing of 0.05 eV, a shifted 2×2 mesh, and the Coulomb kernel cut off across the vacuum. The PAW files are Ge_d, O, H, W_sv_GW and F. Each energy is the difference of two self-consistent total energies, with and without the hole (ΔSCF). The hole is spherical and has no spin, and the rest of the core is frozen. The runs have no spin. The electron leaves the slab. Our own classical correction turns the thin slab, with a hole in every cell, into a thick solid with one hole. It treats the hole as a charge in a layered dielectric (after Komsa and Pasquarello, Phys. Rev. Lett. 110, 095505, 2013), whose permittivity is the slab's own answer to a field in r²SCAN. With a hole the bands' fillings are held, with few or no empty bands, so VASP's warnings of too few bands and of their order are expected. The energy is minimised until a step gains under 3 meV, or for at most 16 steps (twice, if those still gain over 30), in PBEsol from the ground state's orbitals, and then in each other functional from the last one's. That aims at the state which grows out of the ground state, though where the hole pulls an empty level down, electrons can drift into it. Ge's 3d shell is in the valence, so a hole in its 3p shell stands in for one in 3d. HSE06 took one point of that mesh, plus r²SCAN's change from there to the whole mesh. Charges are Bader's, from critic2, and count the hole's own. They're only a rough guide to a shift, since a hole makes its atom's basin swell, and the border between two atoms of one element moves easily. So a species' gain of Bader electrons overstates what the hole draws from the slab, most of all where its atom is bonded to the surface. A bond here is a distance within about 0.4 Å of the sum of two covalent radii.", "scale": "The calculation gives only differences, so each functional is made to match one measured line of each element, which no shift depends on: W 4f7/2 at 31.4 eV from the Fermi level in tungsten (as given by the X-Ray Data Booklet), with HSE06 made to match r²SCAN on a smaller cell of it; F 1s at 694.31 eV in HF gas (as given by Beach, 1985); O 1s at 539.9 eV in H2O gas (as given by Ozaki et al., 2016); Ge 3d5/2 at 36.85 eV in GeH4 gas (our estimate from the unresolved doublet's 36.9 eV in Perry and Jolly, 1973, on a later calibration).", "known_errors": "Our lab check was on bare and ended faces of Si, Ge, diamond and SiC, small organic molecules on Si and Ge, and bare III–V faces. r²SCAN missed 31 measured shifts between two lines of one element in one sample by 0.12 eV on average, or 25% of their mean size (HSE06 by 0.12 eV and PBEsol by 0.14 eV), and by 0.6 at most, and had the right sign in 24 of the 25 of 0.2 eV or more. It missed 6 distances between lines of unlike elements by 0.17 eV on average, or 0.06% (HSE06 by 0.16 eV and PBEsol by 0.24 eV), and by 0.3 at most. In a change of those from one species or surface to another it missed by 0.23 eV, or 25% of the changes' mean size. That met our own marks. It had no case like this one, with such a species on this sort of substrate, so these values' errors may be larger. A transition metal's own line in a compound is less sure: r²SCAN missed 6 measured shifts of Ti, Cr, Fe and Co between gases by 0.45 eV on average, or 18% (HSE06 by 0.30 eV). The scale of W is set in a metallic crystal, and carries over to other materials less well. On such scales r²SCAN's binding energies of gases were off from measurements by -0.1 to +0.1 eV for Sn, -1.2 to -0.3 eV for Ti, -1.1 to -0.3 eV for Cr, +0.3 to +0.4 eV for Fe and +0.2 to +0.9 eV for Co (at most 0.3%), and no other element was tested. A distance between such a line and another element's has that error too, and shifts between like compounds should be surer. On the molecules by which we chose the PAW files, r²SCAN's shifts differed on average from those of all-electron PySCF, whose whole core relaxes, by 0.07 eV for W (1%; 4 molecules; 0.03 eV in the final-state part alone), 0.03 eV for F (3%; 8 molecules; 0.01 eV in the final-state part alone), 0.03 eV for O (2%; 8 molecules; 0.05 eV in the final-state part alone) and 0.04 eV for Ge (1%; 5 molecules; 0.10 eV in the final-state part alone). In tests on a few insulators and semiconductors, a line moved by 0.03 eV on average and 0.16 at most with the holes twice as far apart, at the same coverage (21 holes, in PBEsol); by 0.03 eV on average and 0.10 at most with a thicker slab (9 holes, in PBEsol); by 0.01 eV on average and 0.08 at most with a finer k-mesh (15 holes, in PBEsol); by 0.03 eV on average and 0.13 at most with a cutoff of 600 eV and exact projectors (9 holes, in r²SCAN). No shift of a surface species from a free molecule was checked against measurements, and such a one also has the error of the face's vacuum level. The lines are for this coverage, and include the field of the species in the other cells. In three PBEsol tests outside metals, a quarter of the coverage moved a line by 0.14 to 0.37 eV, or 14 to 27% of the species' change to the vacuum level. A line also depends on its structure: bonds 0.02 Å shorter moved one molecule's Hf 4f by 0.22 eV.", "substrate": {"about": "Its own lines are of a hole on one atom near the clean slab's middle, which is only 6 Å under its outermost atoms, moved by their initial-state shifts to the mean of that element's atoms there.", "binding_energy_eV": {"Ge 3d5/2": {"r²SCAN": 33.84, "HSE06": 33.95, "PBEsol": 33.87}}, "standard_deviation_of_those_atoms'_levels_in_r²SCAN_eV": {"Ge": 0.11}, "electronic_permittivity_in_the_slab's_middle_in_r²SCAN": 13.6, "change_of_the_vacuum_level_from_the_clean_face's_in_r²SCAN_eV": 0.66}, "lines": [{"line": "W 4f7/2", "atom": "W1", "which_is": "W in F5W, bonded to 5 F, and to O of the surface", "atoms_like_it_with_itself": 1, "bond_lengths_ang": {"F": [1.84, 1.85, 1.87, 1.88, 1.89], "surface O": [1.8]}, "height_over_the_clean_face's_outermost_heavy_atom_ang": 1.0, "doubt": "Its energy was slow to settle, probably as electrons drifted into a level that the hole pulls down. So every functional's value may include some or all of that transfer, and a measured line may be split, or lie higher. The functionals differ by over 1 eV, which is far more than usual.", "binding_energy_eV": {"r²SCAN": 40.68, "HSE06": 41.27, "PBEsol": 40.12}, "shifts": [{"from": "free WF6's W bonded to 6 F", "eV": {"r²SCAN": -5.19, "HSE06": -5.17, "PBEsol": -5.06}, "initial-state_part_in_r²SCAN_eV": -1.67, "final-state_part_in_r²SCAN_eV": -3.52}], "in_r²SCAN": {"bader_charge_without_and_with_the_hole_e": [3.32, 3.05], "species'_gain_of_bader_electrons_with_the_hole": 0.86, "correction_for_the_hole's_images_already_included_eV": 2.34}}, {"line": "F 1s", "atom": "F2", "which_is": "F in F5W, bonded to W", "atoms_like_it_with_itself": 1, "bond_lengths_ang": {"W": [1.87]}, "height_over_the_clean_face's_outermost_heavy_atom_ang": 1.9, "doubt": "Its energy was slow to settle, probably as electrons drifted into a level that the hole pulls down. So every functional's value may include some or all of that transfer, and a measured line may be split, or lie higher. ", "binding_energy_eV": {"r²SCAN": 689.53, "HSE06": 689.63, "PBEsol": 689.53}, "shifts": [{"from": "free WF6's F bonded to W", "eV": {"r²SCAN": -3.86, "HSE06": -3.83, "PBEsol": -3.81}, "initial-state_part_in_r²SCAN_eV": -1.84, "final-state_part_in_r²SCAN_eV": -2.02}], "in_r²SCAN": {"bader_charge_without_and_with_the_hole_e": [-0.62, 0.04], "species'_gain_of_bader_electrons_with_the_hole": 0.46, "correction_for_the_hole's_images_already_included_eV": 2.75}}, {"line": "F 1s", "atom": "F3", "which_is": "F in F5W, bonded to W", "atoms_like_it_with_itself": 4, "bond_lengths_ang": {"W": [1.88]}, "hydrogen_bonds": ["accepted from O, 1.96 Å from the H"], "height_over_the_clean_face's_outermost_heavy_atom_ang": 1.6, "doubt": "Its energy was slow to settle, probably as electrons drifted into a level that the hole pulls down. So every functional's value may include some or all of that transfer, and a measured line may be split, or lie higher. ", "binding_energy_eV": {"r²SCAN": 690.25, "HSE06": 690.35, "PBEsol": 690.24}, "shifts": [{"from": "free WF6's F bonded to W", "eV": {"r²SCAN": -3.14, "HSE06": -3.11, "PBEsol": -3.1}, "initial-state_part_in_r²SCAN_eV": -1.32, "final-state_part_in_r²SCAN_eV": -1.82}], "in_r²SCAN": {"bader_charge_without_and_with_the_hole_e": [-0.64, 0.04], "species'_gain_of_bader_electrons_with_the_hole": 0.37, "range_of_the_like_atoms'_initial-state_shifts_from_this_one_eV": [-0.15, 0.22], "correction_for_the_hole's_images_already_included_eV": 2.75}}, {"line": "O 1s", "atom": "O4", "which_is": "surface O bonded to Ge, and to W of the species", "atoms_like_it_with_itself": 1, "bond_lengths_ang": {"Ge": [1.85], "species W": [1.8]}, "height_over_the_clean_face's_outermost_heavy_atom_ang": 0.0, "doubt": "Its energy was slow to settle, probably as electrons drifted into a level that the hole pulls down. So every functional's value may include some or all of that transfer, and a measured line may be split, or lie higher. ", "binding_energy_eV": {"r²SCAN": 536.38, "HSE06": 536.52, "PBEsol": 536.4}, "in_r²SCAN": {"bader_charge_without_and_with_the_hole_e": [-1.06, -0.69], "correction_for_the_hole's_images_already_included_eV": 2.52}}], "agreement_of_the_functionals": {"shifts_whose_sign_they_agree_on": 3, "shifts_whose_sign_they_disagree_on": 0, "their_mean_span": "0.08 eV, or 2% of the shifts' mean size"}, "clean_face's_top_atoms'_binding_energies_in_r²SCAN_eV": ["O bonded to H and Ge, 0.0 Å deep: 536.06"], "structure": {"about": "In Å, with z along the outward normal. The atoms with lines are numbered, and the rest of the species and the slab's nearest atoms follow.", "cell_ang": [[11.313, 0.0, 0.0], [0.0, 11.313, 0.0], [0.0, 0.0, 24.0]], "atoms": ["W1 0.00 0.00 0.00", "F2 -0.76 1.47 0.88", "F3 1.68 0.59 0.60", "O4 0.72 -1.28 -1.05", "F -1.72 -0.44 -0.55", "F -0.15 -1.04 1.51", "F 0.18 1.20 -1.45", "Ge 1.15 -1.74 -2.79", "H 3.11 1.43 -0.44", "H -2.51 1.95 -1.15", "O 3.68 1.94 -1.03", "Ge 2.05 0.26 -3.89", "Ge -0.95 3.19 -3.88", "Ge -2.82 2.25 -2.62", "H 0.41 4.67 -1.17", "Ge 2.92 -3.49 -2.66", "Ge -0.83 -2.64 -3.91", "O -2.17 -3.91 -1.00", "H 3.21 -3.79 -1.18"]}, "run_times": ["the ground state of a slab in VASP, in PBEsol and then r²SCAN, with its answer to a field (89 atoms): 1,276 s on 16 vCPUs (AMD EPYC).", "the ground state of a slab in VASP, in PBEsol and then r²SCAN and then HSE06 (89 atoms): 4,081 s on 16 vCPUs (AMD EPYC).", "a core hole of a slab in VASP, in PBEsol and then r²SCAN, 4 runs (89 atoms): 754 to 1,432 s each on 16 vCPUs (AMD EPYC, Intel Xeon).", "a core hole of a slab in VASP, in PBEsol and then r²SCAN and then HSE06, 4 runs (89 atoms): 1,904 to 2,380 s each on 16 vCPUs (AMD EPYC, Intel Xeon).", "a core hole of a slab in VASP, in r²SCAN, 2 runs (89 atoms): 782 to 1,098 s each on 16 vCPUs (AMD EPYC).", "a core hole of a slab in VASP, in r²SCAN and then HSE06, 2 runs (89 atoms): 2,119 to 2,534 s each on 16 vCPUs (Intel Xeon)."]}